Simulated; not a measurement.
{"reaction": "TiCp2Cl2 + NH3 → TiCpCl2(NH2) + CpH", "what": "Exchange of Cp in dichlorobis(cyclopentadienyl)titanium with NH3, in the gas", "ligands": {"Cp": "cyclopentadienyl", "NH2": "amido"}, "about": "Each species is calculated as one uncharged molecule in vacuum, in its lowest form found, whatever its form in a real solid, liquid or vapour. Molecules are chosen to fill series, and some have never been made.", "series": ["Exchange of Cp in MCp2Cl2 with NH3, in the gas", "Exchange of Cp in TiCp2Cl2 with a co-reactant, in the gas"], "method": {"program": "The DFT code, in Gaussian basis sets, with all electrons and scalar relativity (X2C).", "structures": "Shapes, conformers and spins were searched with the learned potential OrbMol-v2. The lowest few of each spin were then relaxed in PBE0-D3(BJ), which also gave the harmonic vibrations. That used x2c-TZVPPall on C and H, and the energies' basis on other atoms.", "energies": "Single points on those structures, each with a search for lower electronic states, in x2c-TZVPPall (quadruple zeta from K on) with added diffuse functions, and with no counterpoise correction. Open shells are unrestricted, and so is a singlet where that lowers it. Each species has the spin that is lowest in ωB97M-V, which is the main method. ωB97M(2) is a double hybrid.", "CCSD(T)": "On restricted Hartree–Fock orbitals, in x2c-TZVPPall, plus MP2's change on going to x2c-QZVPPall with added diffuse functions. Hf to Hg instead have cc-pwCVTZ-PP and cc-pwCVQZ-PP, with core potentials. The valence is correlated, with any shells just under it, and the rest is frozen. It isn't extrapolated to a complete basis.", "thermal_terms": "An ideal gas at 1 bar, of rigid rotors with PBE0-D3(BJ)'s unscaled harmonic vibrations. The entropy of modes under about 100 cm⁻¹ is damped by Grimme's formula. Only one conformer counts, so entropies and free energies of floppy molecules are rough. All the methods share these terms, and the spin–orbit shift.", "charges_and_bond_orders": "Intrinsic charges and spin populations come from the DFT code's own form of intrinsic atomic orbitals, and bond orders are Wiberg–Mayer indices in similar orbitals.", "spin_orbit_coupling": "Only degenerate radicals' first-order lowering is counted, from their PBE0 orbitals, or for a free atom from the DFT code's built-in PBE atom."}, "check_against_measurements": "This reaction counts as unchecked, as the check had too few cases like it. On 30 measured exchange enthalpies (nearly all the mean, per ligand, of replacing all of a centre's halides, methyls or hydrides with HF or water), ωB97M-V is off by a mean of 5 kJ/mol (11%), and passes the marks that were set beforehand.", "check_of_the_search": "Of 139 random reactions that were searched again, with 2.5 times the effort and other random starts, 0 of 263 species and 2 of 32 saddles came out over 4 kJ/mol lower. The largest fall in a barrier was 41 kJ/mol (13%). The reaction enthalpies moved by a mean of 0.1 kJ/mol (0.04%). That leaves out 1 whose repeat hadn't ended.", "products_less_reactants": {"enthalpy_at_298_K_kJ_per_mol": {"ωB97M-V": 37.0, "PBE0-D3(BJ)": 38.3, "r²SCAN-D4": 30.6, "ωB97M(2)": 58.9, "CCSD(T)": 47.2}, "agreement": "The 5 values agree on its sign. They span 28 kJ/mol, or 76% of ωB97M-V's.", "its_parts_kJ_per_mol": {"ωB97M-V electronic energy": 44.5, "spin–orbit shift": 0.0, "PBE0-D3(BJ) zero-point energy": -5.3, "heating to 298 K": -2.1}, "PBE0-D3(BJ)_entropy_at_298_K_J_per_mol_K": 42, "ωB97M-V_Gibbs_energy_at_1_bar_kJ_per_mol": {"298 K": 24, "500 K": 15, "700 K": 6}, "D3(BJ)_dispersion's_part_of_PBE0's_value_kJ_per_mol": 18.2}, "barrier": {"path": "One step, in the reactant's spin, in which one molecule of the co-reactant binds to the centre, and passes a hydrogen to the leaving ligand's donor atom. No other mechanism was searched, and one may be faster. Any complex of the two reactants isn't calculated here. Where a Lewis acid meets a base such as NH3 or H2O, the barrier from their complex can be higher by 100 kJ/mol or more.", "search": "It's the lowest found in 24 tries with the learned potential OrbMol-v2, refined in PBE0-D3(BJ). Only the potential's own saddle, which lies close by, was followed downhill to both sides.", "check_against_measurements": "This kind of step is unchecked, as the check had no such case. A check on 9 measured activation energies (of β-hydride elimination from alkyls of B, Al and Ga, and of the decay of SiH4, Si2H6 and GeH4) missed its marks, as only 5 gave a saddle in PBE0. With ωB97M-V added for such saddles, 9 of the same cases give one, and ωB97M-V is off by a mean of 10 kJ/mol (6.3%), and most on Si2H6, whose saddle lies under its products. Its changes between like molecules are 83% off, and too few are clear for a verdict.", "from_the_separate_reactants_to_the_saddle_without_tunnelling": {"enthalpy_at_298_K_kJ_per_mol": {"ωB97M-V": 131.7, "PBE0-D3(BJ)": 103.6, "r²SCAN-D4": 87.6, "ωB97M(2)": 147.7, "CCSD(T)": 138.5}, "agreement": "The 5 values agree on its sign. They span 60 kJ/mol, or 46% of ωB97M-V's.", "its_parts_kJ_per_mol": {"ωB97M-V electronic energy": 146.3, "spin–orbit shift": 0.0, "PBE0-D3(BJ) zero-point energy": -12.0, "heating to 298 K": -2.5}, "PBE0-D3(BJ)_entropy_at_298_K_J_per_mol_K": -128, "ωB97M-V_Gibbs_energy_at_1_bar_kJ_per_mol": {"298 K": 170, "500 K": 199, "700 K": 227}, "D3(BJ)_dispersion's_part_of_PBE0's_value_kJ_per_mol": -6.6}, "saddle_in_PBE0-D3(BJ)": {"imaginary_wavenumber_cm⁻¹": 960, "breaking": [{"bond": "N–H", "length_Å": 1.239, "order": 0.51}, {"bond": "Ti–C", "length_Å": 4.122, "order": 0.0}], "forming": [{"bond": "C–H", "length_Å": 1.497, "order": 0.31}, {"bond": "Ti–N", "length_Å": 1.986, "order": 0.75}], "moving_hydrogen's_intrinsic_charge_e": 0.29, "centre's_intrinsic_charge_e": 1.26, "atoms_Å": "Ti 0.000 0.000 0.000; C -2.416 -0.703 -3.265; C -3.695 -0.148 -2.912; C -4.256 -0.951 -1.941; C -3.390 -2.067 -1.725; C -2.296 -1.941 -2.557; H -1.841 -0.432 -4.141; H -4.112 0.767 -3.309; H -5.202 -0.783 -1.444; H -3.575 -2.880 -1.035; H -1.459 -2.621 -2.634; C 0.131 -0.552 2.263; C -1.193 -0.133 2.021; C -1.781 -1.045 1.122; C -0.823 -2.027 0.805; C 0.361 -1.723 1.510; H 0.856 -0.038 2.874; H -1.654 0.759 2.418; H -2.772 -0.997 0.694; H -0.957 -2.824 0.092; H 1.293 -2.263 1.443; Cl 1.249 -0.990 -1.531; Cl 1.063 1.888 0.490; N -1.476 0.693 -1.134; H -1.747 0.026 -2.142; H -2.431 0.758 -0.793; H -1.227 1.602 -1.512"}}, "rates": {"method": "Transition-state theory for this one path, with no tunnelling or recrossing, for a free precursor molecule in 100 Pa of the co-reactant. It's capped where the step or its reverse would outrun the collisions of hard spheres 5 Å across. Where the two bind by over about 90 kJ/mol, most of the precursor can be held as their complex, and reacts more slowly than this. It's the forward rate alone, in the high-pressure limit, so a small molecule at a reactor's pressure can be far slower, and a surface far faster. The rates aren't checked against measurements, and an error of 10 kJ/mol changes one 8-fold at 300 °C. The methods share their entropies, whose error can be tenfold too, and isn't in the spread.", "200 °C": {"log10_of_the_rate_per_s": {"ωB97M-V": -11.5, "PBE0-D3(BJ)": -8.4, "r²SCAN-D4": -6.6, "ωB97M(2)": -13.3, "CCSD(T)": -12.3}, "spread_across_methods_in_powers_of_ten": 6.6, "in_ωB97M-V": {"set_by": "the saddle", "ΔH_kJ_per_mol": 133, "log10_of_the_prefactor_of_exp(−ΔH/RT)_per_s": 3.1}}, "300 °C": {"log10_of_the_rate_per_s": {"ωB97M-V": -9.0, "PBE0-D3(BJ)": -6.4, "r²SCAN-D4": -5.0, "ωB97M(2)": -10.4, "CCSD(T)": -9.6}, "spread_across_methods_in_powers_of_ten": 5.5, "in_ωB97M-V": {"set_by": "the saddle", "ΔH_kJ_per_mol": 134, "log10_of_the_prefactor_of_exp(−ΔH/RT)_per_s": 3.2}}, "400 °C": {"log10_of_the_rate_per_s": {"ωB97M-V": -7.2, "PBE0-D3(BJ)": -5.0, "r²SCAN-D4": -3.8, "ωB97M(2)": -8.4, "CCSD(T)": -7.7}, "spread_across_methods_in_powers_of_ten": 4.7, "in_ωB97M-V": {"set_by": "the saddle", "ΔH_kJ_per_mol": 135, "log10_of_the_prefactor_of_exp(−ΔH/RT)_per_s": 3.3}}}, "species": [{"species": "TiCp2Cl2", "name": "dichlorobis(cyclopentadienyl)titanium", "formula": "C10H10Cl2Ti", "spin": "singlet", "starts_relaxed": {"by the learned potential": 32, "by DFT, until clearly higher": 1}, "in_PBE0-D3(BJ)": {"bonds_to_the_centre": [{"ligand": "Cp", "count": 2, "binds": "by 5 of its 5 possible donor atoms", "distances_Å": {"Ti–C": [2.354, 2.368, 2.379, 2.396, 2.403]}, "sum_of_those_bonds'_orders": 1.38, "ligand's_intrinsic_charge_e": -0.15}, {"ligand": "Cl", "count": 2, "distances_Å": {"Ti–Cl": 2.319}, "bond_order": 0.79, "relaxed_force_constant_N_per_m": 143, "ligand's_intrinsic_charge_e": -0.45}], "angles_degrees": {"Cl–Ti–Cl": [97], "Cl–Ti–Cp": [105, 107], "Cp–Ti–Cp": [131]}, "centre's_charge_e": {"intrinsic": 1.2, "Bader": 1.88}, "dipole_moment_D": 4.92, "highest_filled_level_eV": -6.71, "orbital_gap_eV": 4.3, "zero_point_energy_kJ_per_mol": 457.0, "entropy_at_298_K_J_per_mol_K": 453, "strongest_harmonic_infrared_bands_[cm⁻¹,km/mol]": [[248, 27], [384, 36], [408, 32], [422, 32], [844, 282]], "atoms_Å": "Ti 0.000 0.000 0.000; C -0.469 -0.637 -2.269; C -1.207 0.523 -2.002; C -2.151 0.219 -0.993; C -1.984 -1.125 -0.635; C -0.917 -1.653 -1.403; H 0.352 -0.717 -2.960; H -1.046 1.493 -2.441; H -2.842 0.915 -0.547; H -2.556 -1.659 0.106; H -0.532 -2.659 -1.358; C 1.423 -0.187 1.918; C 0.164 0.208 2.388; C -0.761 -0.807 2.076; C -0.048 -1.864 1.458; C 1.293 -1.474 1.348; H 2.321 0.408 1.931; H -0.072 1.157 2.837; H -1.816 -0.789 2.298; H -0.467 -2.797 1.118; H 2.081 -2.033 0.870; Cl 2.060 0.220 -1.041; Cl -0.360 2.263 0.356"}}, {"species": "NH3", "name": "ammonia", "formula": "H3N", "smiles": "N", "spin": "singlet"}, {"species": "TiCpCl2(NH2)", "name": "amidodichloro(cyclopentadienyl)titanium", "formula": "C5H7Cl2NTi", "spin": "singlet", "starts_relaxed": {"by the learned potential": 32, "by DFT, until clearly higher": 1}, "in_PBE0-D3(BJ)": {"bonds_to_the_centre": [{"ligand": "Cp", "count": 1, "binds": "by 5 of its 5 possible donor atoms", "distances_Å": {"Ti–C": [2.331, 2.347, 2.348, 2.356, 2.356]}, "sum_of_those_bonds'_orders": 1.3, "ligand's_intrinsic_charge_e": -0.19}, {"ligand": "Cl", "count": 2, "distances_Å": {"Ti–Cl": 2.238}, "bond_order": 0.89, "relaxed_force_constant_N_per_m": 200, "ligand's_intrinsic_charge_e": -0.42}, {"ligand": "NH2", "count": 1, "distances_Å": {"Ti–N": 1.866}, "bond_order": 1.16, "relaxed_force_constant_N_per_m": 344, "ligand's_intrinsic_charge_e": -0.22}], "angles_degrees": {"Cl–Ti–Cl": [103], "Cl–Ti–Cp": [117], "Cl–Ti–N": [105], "Cp–Ti–N": [110]}, "centre's_charge_e": {"intrinsic": 1.25, "Bader": 2.02}, "dipole_moment_D": 4.28, "highest_filled_level_eV": -7.46, "orbital_gap_eV": 5.28, "zero_point_energy_kJ_per_mol": 298.6, "entropy_at_298_K_J_per_mol_K": 415, "strongest_harmonic_infrared_bands_[cm⁻¹,km/mol]": [[440, 60], [483, 203], [723, 78], [842, 138], [3546, 53]], "atoms_Å": "Ti 0.000 0.000 0.000; C -0.842 2.172 0.352; C -0.344 2.119 -0.970; C 1.044 1.898 -0.904; C 1.404 1.804 0.456; C 0.240 1.984 1.232; H -1.873 2.299 0.640; H -0.928 2.197 -1.873; H 1.705 1.762 -1.744; H 2.389 1.577 0.836; H 0.182 1.925 2.306; Cl 0.147 -1.081 1.955; Cl 1.342 -1.208 -1.323; N -1.722 -0.371 -0.614; H -1.973 -1.352 -0.667; H -2.493 0.201 -0.918"}}, {"species": "CpH", "name": "cyclopentadiene", "formula": "C5H6", "smiles": "C1=CCC=C1", "spin": "singlet"}], "run_times": ["search over shapes, conformers and spins, with the learned potential OrbMol-v2, 4 runs (4 to 23 atoms): 11 to 145 s each on 4 vCPUs (AMD EPYC, Intel Xeon).", "PBE0-D3(BJ) relaxations and vibrations, in the DFT code (23 atoms): 226 s on 16 vCPUs (AMD EPYC).", "single points in four functionals, with PBE0's charges and bond orders, in the DFT code, 2 runs (23 to 27 atoms): 112 to 355 s each on 16 vCPUs (AMD EPYC).", "PBE0-D3(BJ) relaxations and vibrations, in the DFT code, 2 runs (4 to 11 atoms): 7 to 23 s each on 4 vCPUs (AMD EPYC).", "single points in four functionals, with PBE0's charges and bond orders, in the DFT code, 2 runs (4 to 11 atoms): 15 to 40 s each on 4 vCPUs (AMD EPYC).", "PBE0-D3(BJ) relaxations and vibrations, in the DFT code (16 atoms): 210 s on 8 vCPUs (AMD EPYC).", "single points in four functionals, with PBE0's charges and bond orders, in the DFT code (16 atoms): 161 s on 8 vCPUs (AMD EPYC).", "CCSD(T) in a triple-zeta basis, and MP2 in a quadruple-zeta one, in the DFT code, 2 runs (23 to 27 atoms): 41 to 76 s each on one H200.", "CCSD(T) in a triple-zeta basis, and MP2 in a quadruple-zeta one, in the DFT code (4 atoms): 3 s on 4 vCPUs (AMD EPYC).", "CCSD(T) in a triple-zeta basis, and MP2 in a quadruple-zeta one, in the DFT code (16 atoms): 449 s on 16 vCPUs (AMD EPYC).", "CCSD(T) in a triple-zeta basis, and MP2 in a quadruple-zeta one, in the DFT code (11 atoms): 24 s on 8 vCPUs (AMD EPYC).", "search for the saddle point, with the learned potential OrbMol-v2 (27 atoms): 885 s on 4 vCPUs (AMD EPYC).", "PBE0-D3(BJ) saddle search and vibrations, in the DFT code (27 atoms): 313 s on 16 vCPUs (AMD EPYC)."]}